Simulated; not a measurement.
{"formula": "Ag2AuSbTe4", "space_group": "P2/m", "property": "electric field gradients and quadrupole couplings", "method": {"name": "r²SCAN+rVV10", "program": "dft", "known_error": "These runs use's own PAW data, which differ from the ground state's."}, "notes": ["The gradients are for atoms at rest. Vzz is the tensor's principal value of largest size. A coupling is the size of eQVzz/h, for the isotope's tabulated quadrupole moment Q (Stone, IAEA, INDC(NDS)-0833, 2021). A site's number counts its element's sites in the structure's order.", "Spin–orbit coupling is left out, which can move the gradients at and beside Au, Sb and Te. In our tests it moved some heavy elements' by next to nothing, and Bi's in Bi₂Se₃ by over half."], "caution": "Some of these results are doubtful; see the notes after them.", "values": {"sites": {"Ag1": {"Vzz_1e21_V_per_m2": 0.93, "asymmetry": 0.04}, "Ag2": {"Vzz_1e21_V_per_m2": 8.04, "asymmetry": 0.18}, "Au": {"Vzz_1e21_V_per_m2": -24.1, "asymmetry": 0.05, "Vzz_axis": "towards a neighbouring Te", "isotope": "197Au", "quadrupole_coupling_size_MHz": 319, "highest_NQR_line_MHz": 160}, "Sb": {"Vzz_1e21_V_per_m2": 1.48, "asymmetry": 0.39, "isotope": "121Sb", "quadrupole_coupling_size_MHz": 19.4, "highest_NQR_line_MHz": 5.66}, "Te1": {"Vzz_1e21_V_per_m2": 7.48, "asymmetry": 0.89}, "Te2": {"Vzz_1e21_V_per_m2": 3.57, "asymmetry": 0.31}}}, "structure": {"cell": {"a": 7.257, "b": 4.191, "c": 7.364, "beta": 109.98}, "sites": [["Ag", "1a", 0, 0, 0], ["Ag", "1e", 0.5, 0.5, 0], ["Au", "1f", 0, 0.5, 0.5], ["Sb", "1g", 0.5, 0, 0.5], ["Te", "2m", 0.2732, 0, 0.7803], ["Te", "2n", 0.2114, 0.5, 0.2668]], "relaxed_in": "r²SCAN+rVV10", "starting_structure": "a calculated one from the Alexandria database"}, "ground_state": {"method": "r²SCAN+rVV10", "program": "dft", "energy_above_hull_meV_per_atom": 37, "magnetic_order": "none"}, "notes_on_the_results": {"notes": ["By Löwdin's projections in the DFT code, Au's d orbitals hold 9.69 electrons, and dxy + dx²−y² − (dxz + dyz)/2 − dz² is +0.14, with z along the axis of Vzz. These counts move charge from anions to cations, so they compare only between sites with like neighbours, and to about 0.03 electron. A positive imbalance makes Vzz more positive, but uneven p orbitals, which aren't counted, often outweigh it.", "The gradient at Au is less sure than the known error says. Those of linear gold(I) were 11 to 38% too small, and those of square-planar gold(III) up to 1.9 mm/s off, most of all where the measured one is near zero.", "At Ag1, Ag2, Sb, Te1 and Te2, a coarser mesh of k-points may change the gradient by up to a quarter, or by 0.04 × 10²¹ V/m² where it is small.", "Where the asymmetry is near 1, Vzz's sign and axis say little."]}, "run_times": {"this_property": ["r²SCAN+rVV10 single point with electric field gradients (8 atoms, 1,936 k-points): 93 s on 16 vCPUs (Intel Xeon).", "r²SCAN+rVV10 single point with electric field gradients on a coarser k-mesh as a check (8 atoms, 960 k-points): 9.5 min on 4 vCPUs (Intel Xeon).", "r²SCAN+rVV10 single point (8 atoms, 420 k-points): 20 s on 16 vCPUs (AMD EPYC).", "Together these used 68 vCPU-minutes."]}}